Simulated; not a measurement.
{"formula": "Rb2TeO3", "space_group": "C2/m", "property": "infrared spectrum", "method": {"name": "r²SCAN, from the harmonic vibrations at Γ and the Born charges", "program": "dft", "known_error": "In our tests of r²SCAN on 200 measured infrared and Raman lines of 41 crystals, half of the frequencies were within 1.6% and nine in ten within 7%, soft ones worst, but no intensity was compared with a measurement."}, "notes": ["By symmetry, the optical modes are 9Ag + 6Bg, seen in Raman spectra alone; and 7Au + 11Bu, seen in infrared spectra alone.", "Only a few kinds of bond are examined in naming a mode's motion, so it may also stretch others.", "The lines are at their harmonic, transverse frequencies, and a negative one is imaginary. Stability away from Γ wasn't calculated. Intensities are areas, averaged over directions and for a mole of the formula as it's written. A relative one has the largest as 100, and is null where symmetry forbids the line. Brackets give the direction of the field that is absorbed. Only the main shares of the kinetic energy are given.", "The values leave out spin–orbit coupling.", "The remaining notes are on the crystal's structure and ground state.", "A real form can lie above another if it is made at high pressure or temperature. DFT can also misrank two forms, as r²SCAN puts rutile above anatase, and hcp Co above bcc.", "The gap in r²SCAN is typically 20 to 30% too narrow, by our tests."], "caution": "Some of these results are doubtful; see the notes after them.", "structure": {"cell": {"a": 11.636, "b": 6.448, "c": 7.506, "beta": 93.78}, "sites": [["Rb", "2a", 0, 0, 0], ["Rb", "2c", 0, 0, 0.5], ["Rb", "4i", 0.3187, 0, 0.3663], ["Te", "4i", 0.3353, 0, 0.8452], ["O", "4i", 0.1822, 0, 0.7594], ["O", "8j", 0.1095, 0.2775, 0.2812]], "relaxed_in": "r²SCAN", "starting_structure": "a calculated one from the Materials Project"}, "values": {"infrared_active_lines": 18, "strongest_line_cm-1": null, "as_calculated_for_the_unstable_structure": {"strongest_line_cm-1": 724, "its_intensity_km_per_mol": 490, "total_intensity_km_per_mol": 1617, "highest_polar_longitudinal_frequency_cm-1": 779, "lines": [{"frequency_cm-1": -56, "symmetry": "Bg", "relative_intensity": null, "raman_active": true, "kinetic_energy": "O 95%", "motion": "turns TeO₃ groups"}, {"frequency_cm-1": -46, "symmetry": "Au (∥ b)", "relative_intensity": 1, "raman_active": false, "kinetic_energy": "O 91%", "motion": "turns TeO₃ groups"}, {"frequency_cm-1": 42, "symmetry": "Bu (⊥ b)", "relative_intensity": 6, "raman_active": false, "kinetic_energy": "Rb 76%, O 20%"}, {"frequency_cm-1": 54, "symmetry": "Ag", "relative_intensity": null, "raman_active": true, "kinetic_energy": "Rb 95%"}, {"frequency_cm-1": 55, "symmetry": "Au (∥ b)", "relative_intensity": 6, "raman_active": false, "kinetic_energy": "Rb 76%, O 19%"}, {"frequency_cm-1": 63, "symmetry": "Bg", "relative_intensity": null, "raman_active": true, "kinetic_energy": "Rb 61%, Te 30%"}, {"frequency_cm-1": 65, "symmetry": "Ag", "relative_intensity": null, "raman_active": true, "kinetic_energy": "Te 65%, Rb 20%, O 15%", "motion": "shifts TeO₃ groups"}, {"frequency_cm-1": 68, "symmetry": "Bg", "relative_intensity": null, "raman_active": true, "kinetic_energy": "Te 41%, Rb 31%, O 28%", "motion": "shifts TeO₃ groups"}, {"frequency_cm-1": 68, "symmetry": "Bu (⊥ b)", "relative_intensity": 0, "raman_active": false, "kinetic_energy": "Rb 67%, Te 19%"}, {"frequency_cm-1": 74, "symmetry": "Ag", "relative_intensity": null, "raman_active": true, "kinetic_energy": "Rb 54%, Te 23%, O 23%"}, {"frequency_cm-1": 76, "symmetry": "Au (∥ b)", "relative_intensity": 0, "raman_active": false, "kinetic_energy": "Rb 71%, Te 15%"}, {"frequency_cm-1": 81, "symmetry": "Bu (⊥ b)", "relative_intensity": 0, "raman_active": false, "kinetic_energy": "Rb 95%"}, {"frequency_cm-1": 101, "symmetry": "Bu (⊥ b)", "relative_intensity": 6, "raman_active": false, "kinetic_energy": "Rb 75%, Te 19%"}, {"frequency_cm-1": 104, "symmetry": "Ag", "relative_intensity": null, "raman_active": true, "kinetic_energy": "O 43%, Rb 31%, Te 26%"}, {"frequency_cm-1": 106, "symmetry": "Au (∥ b)", "relative_intensity": 7, "raman_active": false, "kinetic_energy": "Rb 76%, Te 17%"}, {"frequency_cm-1": 107, "symmetry": "Ag", "relative_intensity": null, "raman_active": true, "kinetic_energy": "O 57%, Te 43%", "motion": "shifts TeO₃ groups"}, {"frequency_cm-1": 110, "symmetry": "Bg", "relative_intensity": null, "raman_active": true, "kinetic_energy": "O 89%", "motion": "turns TeO₃ groups"}, {"frequency_cm-1": 113, "symmetry": "Au (∥ b)", "relative_intensity": 9, "raman_active": false, "kinetic_energy": "O 78%, Rb 18%", "motion": "turns TeO₃ groups"}, {"frequency_cm-1": 117, "symmetry": "Bu (⊥ b)", "relative_intensity": 9, "raman_active": false, "kinetic_energy": "Rb 77%"}, {"frequency_cm-1": 125, "symmetry": "Bu (⊥ b)", "relative_intensity": 6, "raman_active": false, "kinetic_energy": "O 60%, Rb 35%", "motion": "turns TeO₃ groups"}, {"frequency_cm-1": 127, "symmetry": "Bu (⊥ b)", "relative_intensity": 9, "raman_active": false, "kinetic_energy": "Rb 76%"}, {"frequency_cm-1": 286, "symmetry": "Au (∥ b)", "relative_intensity": 8, "raman_active": false, "kinetic_energy": "O 91%", "motion": "bends TeO₃ groups"}, {"frequency_cm-1": 288, "symmetry": "Bu (⊥ b)", "relative_intensity": 7, "raman_active": false, "kinetic_energy": "O 93%", "motion": "bends TeO₃ groups"}, {"frequency_cm-1": 291, "symmetry": "Bg", "relative_intensity": null, "raman_active": true, "kinetic_energy": "O 92%", "motion": "bends TeO₃ groups"}, {"frequency_cm-1": 291, "symmetry": "Ag", "relative_intensity": null, "raman_active": true, "kinetic_energy": "O 93%", "motion": "bends TeO₃ groups"}, {"frequency_cm-1": 328, "symmetry": "Bu (⊥ b)", "relative_intensity": 36, "raman_active": false, "kinetic_energy": "O 79%, Te 20%", "motion": "bends TeO₃ groups"}, {"frequency_cm-1": 359, "symmetry": "Ag", "relative_intensity": null, "raman_active": true, "kinetic_energy": "O 86%", "motion": "bends TeO₃ groups"}, {"frequency_cm-1": 724, "symmetry": "Au (∥ b)", "relative_intensity": 100, "raman_active": false, "kinetic_energy": "O 87%", "motion": "stretches Te–O antisymmetrically"}, {"frequency_cm-1": 725, "symmetry": "Bg", "relative_intensity": null, "raman_active": true, "kinetic_energy": "O 87%", "motion": "stretches Te–O antisymmetrically"}, {"frequency_cm-1": 730, "symmetry": "Bu (⊥ b)", "relative_intensity": 95, "raman_active": false, "kinetic_energy": "O 88%", "motion": "stretches Te–O antisymmetrically"}, {"frequency_cm-1": 731, "symmetry": "Ag", "relative_intensity": null, "raman_active": true, "kinetic_energy": "O 88%", "motion": "stretches Te–O antisymmetrically"}, {"frequency_cm-1": 767, "symmetry": "Bu (⊥ b)", "relative_intensity": 22, "raman_active": false, "kinetic_energy": "O 93%", "motion": "stretches Te–O symmetrically"}, {"frequency_cm-1": 776, "symmetry": "Ag", "relative_intensity": null, "raman_active": true, "kinetic_energy": "O 93%", "motion": "stretches Te–O symmetrically"}]}}, "ground_state": {"method": "r²SCAN", "program": "dft", "energy_above_hull_meV_per_atom": 11, "magnetic_order": "none"}, "notes_on_the_results": {"notes": ["The second strongest line, at 730 cm⁻¹, is 95% as strong as the strongest, so a small error could make them change places. No line or strength counts as a value, since the structure is unstable.", "The Born charges, as means over directions and each element's atoms, are 1.25 for Rb, 1.97 for Te and −1.49 for O. A line's dipole needn't follow from the mean Born charges, since their principal values run from 1.31 to 2.36 for Te and from −2.29 to −1.01 for O.", "An imaginary frequency means that in r²SCAN the crystal would distort along that vibration. Moving the atoms along the vibration at 56i cm⁻¹ would lower the space group to P-1.", "The remaining notes are on the crystal's structure and ground state.", "The crystal lies 11 meV per atom above another structure of this formula, one built by analogy with a form of K₂TeO₃, in space group P-3."]}, "run_times": {"this_property": ["r²SCAN DFPT Γ-point phonons, permittivity and Born charges with their ground state (12 atoms, 36 k-points, further k-points of its own for the field's response): 26 s on 16 vCPUs (AMD EPYC)."]}}